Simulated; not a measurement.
{"formula": "ZnP2", "space_group": "P4_32_12", "property": "electronic permittivity and Born charges", "method": {"name": "HSE06 perturbation theory, with the ions held, on the structure from r²SCAN", "program": "dft", "known_error": "In our tests of HSE06 on 19 crystals without moments, the electronic permittivity was typically 2% from the measured one, and at worst 35% too low."}, "notes": ["The indices and the reflectance, at normal incidence, hold well below the gap and above the vibrations, and the polarisability is by Clausius and Mossotti's relation. A single permittivity is a mean over directions, and the single index and the reflectance follow from the mean electronic permittivity. The principal indices are listed lowest first, and the birefringence is their spread.", "Tensors have x along a and y in the plane of a and b, and a Born tensor is that of the atom at its site's listed position, with a row for each direction of the field. An element's sites are numbered in the structure's order.", "The structure's stability wasn't tested in HSE06.", "The remaining notes are on the crystal's structure and ground state.", "The gap in r²SCAN is typically 20 to 30% too narrow, by our tests."], "structure": {"cell": {"a": 5.059, "c": 18.43}, "sites": [["Zn", "8b", 0.1373, 0.3456, 0.1991], ["P", "8b", 0.0087, 0.0178, 0.374], ["P", "8b", 0.1808, 0.6967, 0.441]], "relaxed_in": "r²SCAN", "starting_structure": "a measured one from the Crystallography Open Database"}, "values": {"electronic_permittivity": 8.29, "refractive_index": 2.88, "principal_refractive_indices": [2.8, 2.917, 2.917], "birefringence": 0.117, "reflectance_below_the_gap": 0.235, "electronic_polarisability_Å3_per_formula_unit": 9.97, "electronic_permittivity_tensor": [[8.51, 0, 0], [0, 8.51, 0], [0, 0, 7.84]], "born_charges_e": [{"site": "Zn", "mean": 1.46, "tensor": [[1.22, -0.14, 0.08], [0, 1.6, -0.16], [0.33, -0.22, 1.56]]}, {"site": "P1", "mean": -0.8, "tensor": [[-0.9, 0.21, 0.02], [-0.04, -0.65, -0.35], [-0.26, -0.41, -0.86]]}, {"site": "P2", "mean": -0.66, "tensor": [[-0.69, -0.59, -0.23], [-0.51, -0.59, -0.22], [0.06, -0.02, -0.7]]}]}, "measured": ["Measured: refractive index 3.28 (single crystal, at 632.8 nm, in the basal plane, 293 K).", "Measured: refractive index 3.115 (single crystal, at 632.8 nm, along c, 293 K)."], "ground_state": {"method": "r²SCAN", "program": "dft", "energy_above_hull_meV_per_atom": 0, "magnetic_order": "none"}, "notes_on_the_results": {"notes": ["The field's k-mesh was a little too coarse. So the response is corrected by two thirds of the change that r²SCAN shows from that mesh to a converged one, since HSE06's electronic permittivity changed by about that share in our tests. Uncorrected, its mean is 8.09."]}, "run_times": {"this_property": ["HSE06 single point (24 atoms, 16 k-points): 52 s on 16 vCPUs (AMD EPYC).", "HSE06 DFPT permittivity and Born charges with their ground state (24 atoms, 16 k-points): 10 min on 16 vCPUs (AMD EPYC).", "r²SCAN DFPT permittivity and Born charges with their ground state, 2 runs (24 atoms): 56 s (16 k-points) and 6.0 min (32 k-points, 400-point k-mesh for the field's response in a reduced basis) on 16 vCPUs.", "Together these used 4.8 vCPU-hours."]}}